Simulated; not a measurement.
{"formula": "C16H22STi", "space_group": "P-1", "property": "band gap", "method": {"name": "HSE06, without phonons or spin–orbit coupling, but for the values that name the coupling", "program": "dft", "known_error": ""}, "notes": ["HSE06's band edges were sought on its k-mesh, at points where the ground state's bands lie at or near their edges, and where its own levels pointed to a narrower gap. So a place that symmetry doesn't fix is usually taken from those bands, and is only rough.", "Coordinates of k are in the reciprocal axes of the conventional cell."], "values": {"band_gap_eV": 3.59, "gap_type": "indirect, but nearly direct", "valence_top_at": "near k = (0.33, 0.4, −0.17)", "conduction_bottom_at": "zone-boundary point k = (0.5, 0, 0.5)", "least_direct_gap_eV": 3.61, "least_direct_gap_at": "near k = (0.28, 0.08, −0.11)", "band_gap_with_spin_orbit_eV": 3.59}, "structure": {"cell": {"a": 6.828, "b": 7.736, "c": 14.864, "alpha": 75.09, "beta": 80.21, "gamma": 81}, "sites": [["Ti", "2i", 0.174, 0.2705, 0.1729], ["C", "2i", 0.1243, 0.2612, 0.0199], ["C", "2i", 0.1359, 0.0816, 0.075], ["C", "2i", 0.195, 0.633, 0.6854], ["C", "2i", 0.1886, 0.9618, 0.5976], ["C", "2i", 0.198, 0.7662, 0.6005], ["C", "2i", 0.2268, 0.4491, 0.6839], ["C", "2i", 0.2236, 0.713, 0.5161], ["C", "2i", 0.2402, 0.303, 0.7719], ["C", "2i", 0.2542, 0.4037, 0.5975], ["C", "2i", 0.2509, 0.5327, 0.5128], ["C", "2i", 0.2703, 0.5172, 0.167], ["C", "2i", 0.2774, 0.4785, 0.4214], ["C", "2i", 0.3015, 0.1051, 0.2882], ["C", "2i", 0.3112, 0.3241, 0.0121], ["C", "2i", 0.3298, 0.0338, 0.1014], ["C", "2i", 0.4376, 0.1839, 0.063], ["H", "2i", -0.0053, 0.3382, 0.99], ["H", "2i", 0.0154, -0.0021, 0.0954], ["H", "2i", 0.0631, 1.0085, 0.645], ["H", "2i", 0.1024, 0.3071, 0.8212], ["H", "2i", 0.1417, 0.4295, 0.4126], ["H", "2i", 0.1786, 0.0439, 0.5265], ["H", "2i", 0.19, 0.5526, 0.2315], ["H", "2i", 0.2287, 0.1578, 0.349], ["H", "2i", 0.2267, 0.8166, 0.451], ["H", "2i", 0.2525, 0.6326, 0.1075], ["H", "2i", 0.2707, 0.1706, 0.7558], ["H", "2i", 0.2823, 0.2626, 0.5964], ["H", "2i", 0.2943, 0.9604, 0.3034], ["H", "2i", 0.309, 0.5921, 0.3622], ["H", "2i", 0.3247, 0.9857, 0.6199], ["H", "2i", 0.3494, 0.456, 0.9742], ["H", "2i", 0.3586, 0.3195, 0.8091], ["H", "2i", 0.385, 0.9063, 0.1442], ["H", "2i", 0.4007, 0.3708, 0.4181], ["H", "2i", 0.43, 0.4848, 0.1745], ["H", "2i", 0.4594, 0.1286, 0.2742], ["H", "2i", 0.4116, 0.8086, 0.9261], ["S", "2i", 0.1731, 0.6978, 0.794]], "relaxed_in": "r²SCAN+rVV10", "starting_structure": "a measured one from the Crystallography Open Database"}, "ground_state": {"method": "r²SCAN+rVV10", "program": "dft", "energy_above_hull_meV_per_atom": 161, "band_gap_eV": 2.71, "magnetic_order": "none"}, "notes_on_the_results": {"notes": ["Spin–orbit coupling doesn't change the gap in r²SCAN on this structure, and so is taken not to change HSE06's."]}, "run_times": {"this_property": ["HSE06 single point with band energies (80 atoms, 12 k-points, bands at 9 k-points): 32 s on 32 vCPUs (AMD EPYC).", "r²SCAN single point, 2 runs (80 atoms): 14 s (18 k-points) and 40 s (64 k-points) on 16 vCPUs (Intel Xeon).", "r²SCAN single point with band energies, 2 runs (80 atoms, 18 k-points): 51 s (bands at 53 k-points) and 56 s (bands at 95 k-points) on 16 vCPUs (Intel Xeon).", "r²SCAN+SOC single point with band energies (80 atoms, 18 k-points, with a search for the band edges over many further k-points): 69 s on 16 vCPUs (Intel Xeon).", "Together these used 78 vCPU-minutes.", "Of these, the runs added for a study of the band edges with spin–orbit coupling (methods run: r²SCAN, r²SCAN+SOC) used 61 vCPU-minutes.", "A calculation may also rest on runs that weren't added for it."]}}